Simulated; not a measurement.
{"material": "amorphous Ge₃₅Sb₃₅Se₃₀", "family": "selector and phase-change alloys", "design": {"base": "Se", "second": "Ge", "second_percent": 35, "third": "Sb", "third_percent": 35, "fourth": null, "fourth_percent": 0}, "nominal_atomic_percent": {"Ge": 35.0, "Sb": 35.0, "Se": 30.0}, "method": "One cell of this glass, which learned potentials quenched from the melt and DFT then relaxed. One cell's values scatter about the glass's. The melts were cooled under a load, which was chosen to bring six trial glasses near their measured densities. So fast a quench leaves more disorder than a real glass has, and the composition may really crystallise or unmix. VASP then calculated the cells in r²SCAN+rVV10 at one k-point, without spin. A cell counts as relaxed if no force is over 0.15 eV/Å. A learned potential proposes how the ions follow a strain or a field, and directions in which it slides are pinned. That can leave one cell's modulus a fifth too high. The moduli are Voigt's averages, an upper bound. Neighbours are counted within 0.4 Å of the sum of their covalent radii but not across four-membered rings, and their means are over the atoms. The mean bond length averages each kind of bond's median. The formation energy is from the elements' crystals and molecules, whose runs had their own cutoff and k-meshes, with no correction. The electrons' responses are plain r²SCAN's. The spectrum is of independent electrons on a finer mesh, with the empty bands raised by HSE06's shift. Tauc's line is fitted where α is 100,000 to 400,000 per cm. The index is at 1550 nm, from that spectrum alone. The index leaves out the defects' absorption, below the Tauc gap or under 0.25 eV in r²SCAN. A nearly gapless cell's index can be a fifth from the others'.", "check_against_measurements": {"summary": "Against measurements on chalcogenide films and glasses, this method's mean error, and its root-mean-square error in a change, were: density 3% low and 4% (32 cases, and 1 with no value); Young's modulus 14% low and 20% (32 cases); index 7% high and 11% (18 cases); dielectric constant κ 4% high and 24% (8 cases, and 2 with no value); Tauc gap 22% low and 29% (27 cases). Over amorphous materials of all sorts, they were 1% high and 2% for 50 bond lengths, and 1% high and 13% for 53 coordination numbers. Between like materials the Tauc gap did no better than predicting no change. There were too few cases to judge dielectric constant κ. No formation energy or thermal conductivity was compared.", "properties": {"density": {"bar": "met", "least_change_taken_as_resolved": "10%"}, "Young's modulus": {"bar": "missed, with an error in a change of 20%, against a bar of 13% and 44% for predicting no change", "least_change_taken_as_resolved": "22%"}, "refractive index": {"bar": "missed, with an error in a change of 11%, against a bar of 3.5% and 22% for predicting no change", "least_change_taken_as_resolved": "13%"}, "mean bond length": {"bar": "missed, with an error in a change of 2.7% among films, against a bar of 2% and 22% for predicting no change", "least_change_taken_as_resolved": "4%"}, "mean coordination number": {"bar": "missed, with an error in a change of 13% (15% among films), against a bar of 10% and 69% for predicting no change", "least_change_taken_as_resolved": "17%"}}, "failed": {"Tauc gap, between like materials": "an error in a change of 29%, against a bar of 9% and 24% for predicting no change"}}, "atoms_in_the_cell": {"Ge": 36, "Sb": 36, "Se": 31}, "density_g_per_cm3": 5.388, "youngs_modulus_gpa": 37.713, "mean_coordination": 3.223, "mean_bond_length_angstrom": 2.628, "formation_energy_ev_per_atom": -0.003, "bulk_modulus_gpa": 26.689, "shear_modulus_gpa": 14.912, "failures": [], "structure_from_the_learned_potential": {"cubic_cell_side_angstrom": 14.197, "positions_angstrom": {"Ge": [[13.483, 8.041, 13.826], [2.856, 3.45, 8.077], [1.569, 9.142, 5.579], [8.386, 10.201, 9.613], [12.7, 0.149, 7.658], [0.126, 13.025, 13.854], [5.247, 5.665, 7.14], [7.119, 6.994, 12.295], [6.176, 8.81, 13.606], [13.181, 6.506, 7.731], [11.187, 13.249, 1.477], [5.491, 7.75, 8.46], [9.211, 5.77, 12.534], [13.948, 9.084, 10.632], [7.386, 7.964, 10.042], [11.176, 5.982, 11.059], [2.104, 3.326, 11.693], [8.5, 13.945, 4.545], [6.234, 7.977, 4.597], [5.665, 9.408, 6.649], [13.697, 10.225, 6.323], [11.02, 3.823, 9.82], [10.764, 3.701, 1.855], [12.244, 4.178, 7.745], [11.776, 3.672, 4.169], [10.63, 5.741, 0.314], [12.663, 0.737, 2.456], [12.149, 7.771, 9.609], [0.913, 0.267, 2.743], [7.702, 9.929, 0.919], [3.78, 0.098, 13.342], [9.3, 14.182, 9.799], [8.789, 13.966, 2.01], [7.129, 12.355, 0.767], [0.652, 0.435, 10.426], [1.89, 1.81, 4.409]], "Sb": [[8.007, 3.487, 11.855], [0.685, 5.812, 2.431], [8.354, 8.071, 2.788], [4.652, 4.533, 0.288], [12.287, 8.006, 5.734], [4.35, 2.818, 4.012], [2.051, 8.304, 3.113], [2.89, 11.15, 8.768], [2.974, 5.116, 5.87], [0.303, 10.937, 1.325], [10.034, 12.39, 6.195], [5.496, 4.955, 11.755], [5.592, 1.235, 6.163], [7.68, 3.918, 3.147], [11.903, 11.002, 2.716], [6.566, 12.85, 12.329], [5.463, 13.155, 9.345], [5.282, 10.362, 11.651], [12.304, 6.536, 3.305], [9.53, 8.459, 6.297], [10.783, 9.924, 8.489], [7.136, 11.491, 7.626], [0.256, 4.009, 4.75], [3.166, 8.403, 9.514], [9.19, 11.9, 11.502], [5.77, 0.789, 2.462], [2.927, 10.106, 13.4], [3.526, 10.893, 5.993], [8.49, 4.02, 9.065], [12.825, 12.461, 5.117], [10.864, 1.62, 11.333], [14.195, 11.117, 8.846], [1.592, 7.19, 7.377], [11.19, 8.226, 1.268], [1.671, 7.867, 12.086], [2.785, 0.743, 8.542]], "Se": [[12.63, 9.887, 12.441], [7.029, 5.83, 5.533], [2.145, 4.372, 13.805], [1.679, 12.228, 3.115], [6.211, 13.138, 4.798], [4.869, 12.658, 1.569], [12.51, 13.947, 10.141], [9.504, 9.792, 13.596], [11.982, 13.347, 13.409], [4.116, 8.028, 0.348], [14.18, 2.305, 11.738], [4.155, 6.922, 3.799], [2.074, 4.877, 9.877], [5.322, 1.904, 0.06], [1.431, 0.778, 0.425], [8.896, 2.165, 1.273], [13.784, 2.424, 7.41], [7.535, 5.944, 1.35], [8.016, 1.976, 5.427], [11.5, 1.236, 4.462], [12.727, 5.693, 13.009], [5.32, 3.584, 8.302], [1.333, 12.685, 11.825], [12.786, 2.66, 1.039], [10.294, 0.635, 7.599], [10.541, 4.45, 6.071], [9.015, 6.59, 8.897], [7.171, 0.942, 9.22], [3.767, 1.689, 11.264], [9.275, 10.34, 4.48], [1.836, 0.1, 6.103]]}}, "structure_relaxed_by_dft": {"cubic_cell_side_angstrom": 14.279, "positions_angstrom": {"Ge": [[13.701, 7.993, 14.039], [2.845, 3.607, 8.232], [1.622, 9.24, 5.616], [8.398, 10.202, 9.736], [12.864, 0.204, 7.593], [0.101, 13.031, 13.91], [5.32, 5.778, 7.15], [7.227, 7.052, 12.424], [6.233, 8.811, 13.816], [13.251, 6.6, 7.796], [11.284, 13.367, 1.507], [5.536, 7.877, 8.437], [9.275, 5.731, 12.65], [14.015, 9.152, 10.798], [7.409, 7.951, 10.095], [11.176, 6.05, 11.087], [2.096, 3.386, 11.821], [8.535, 13.968, 4.506], [6.251, 8.229, 4.452], [5.788, 9.54, 6.659], [13.811, 10.319, 6.367], [11.12, 3.876, 9.845], [11.114, 3.71, 1.767], [12.316, 4.24, 7.741], [11.911, 3.721, 4.172], [10.852, 5.761, 0.257], [12.758, 0.772, 2.475], [12.225, 7.858, 9.719], [0.886, 0.21, 2.769], [7.666, 10.034, 1.117], [3.961, 14.001, 13.771], [9.328, 14.171, 9.685], [8.864, 14.041, 1.979], [7.106, 12.5, 0.639], [0.616, 0.51, 10.616], [1.852, 1.812, 4.405]], "Sb": [[7.96, 3.498, 11.949], [0.579, 6.003, 2.364], [8.577, 7.959, 2.736], [4.697, 4.635, 0.223], [12.359, 8.127, 5.793], [4.285, 2.877, 4.165], [2.083, 8.378, 3.115], [2.93, 11.094, 8.884], [2.944, 5.272, 5.995], [0.281, 10.947, 1.351], [10.144, 12.446, 6.177], [5.536, 5.093, 11.769], [5.572, 1.012, 6.101], [7.799, 3.777, 2.928], [11.981, 11.046, 2.708], [6.295, 12.739, 12.094], [5.49, 13.225, 9.312], [5.226, 10.123, 11.723], [12.262, 6.674, 3.341], [9.59, 8.423, 6.419], [10.821, 9.948, 8.614], [7.288, 11.55, 7.725], [0.314, 4.156, 4.7], [3.244, 8.328, 9.651], [9.053, 11.89, 11.694], [6.009, 1.427, 2.416], [2.878, 9.964, 13.478], [3.571, 10.98, 6.121], [8.542, 3.924, 9.138], [12.897, 12.507, 5.059], [10.897, 1.612, 11.226], [14.278, 11.143, 8.933], [1.58, 7.313, 7.474], [11.154, 8.297, 1.228], [1.554, 7.777, 12.226], [2.734, 0.941, 8.873]], "Se": [[12.718, 9.871, 12.681], [6.983, 6.025, 5.431], [2.155, 4.365, 13.96], [1.605, 12.24, 3.203], [6.275, 13.08, 4.755], [4.861, 12.888, 1.519], [12.609, 14.125, 10.112], [9.409, 10.02, 13.702], [12.047, 13.498, 13.519], [4.131, 7.932, 0.383], [14.235, 2.344, 11.929], [4.108, 6.988, 3.948], [1.999, 4.983, 10.029], [5.29, 1.977, 14.251], [1.514, 0.601, 0.461], [9.192, 2.186, 1.183], [13.896, 2.534, 7.351], [7.507, 5.769, 1.229], [7.989, 1.859, 5.469], [11.576, 1.327, 4.467], [12.831, 5.724, 13.037], [5.379, 3.685, 8.281], [1.246, 12.721, 11.837], [13.124, 2.661, 1.019], [10.4, 0.573, 7.505], [10.607, 4.468, 6.069], [9.073, 6.517, 9.009], [7.2, 1.005, 9.329], [3.754, 1.812, 11.319], [9.196, 10.204, 4.529], [1.958, 0.245, 6.203]]}}, "run_times": ["melt and quench on a learned NEP in LAMMPS, and an anneal on PET-MAD-S 1.6, 6 runs (97 to 103 atoms): 729 to 1,339 s each on 4 vCPUs (AMD EPYC, Intel Xeon).", "r²SCAN+rVV10 relaxation in VASP, 6 runs (97 to 103 atoms): 430 to 926 s each on 16 vCPUs (AMD EPYC, Intel Xeon).", "r²SCAN response to a field in VASP, with no result, 3 runs: 71 to 5,952 s each on 16 vCPUs (AMD EPYC, Intel Xeon).", "r²SCAN+rVV10 elastic constants in VASP, 6 runs (97 to 103 atoms): 696 to 1,145 s each on 16 vCPUs (AMD EPYC, Intel Xeon).", "HSE06 levels in VASP, 4 runs (97 to 103 atoms): 114 to 230 s each on 16 vCPUs (AMD EPYC, Intel Xeon).", "r²SCAN optical spectrum in VASP, 4 runs (97 to 103 atoms): 300 to 530 s each on 16 vCPUs (AMD EPYC, Intel Xeon).", "r²SCAN response to a field in VASP (97 atoms): 3,789 s on 16 vCPUs (AMD EPYC).", "r²SCAN+rVV10 force constants in VASP (97 atoms): 367 s on 16 vCPUs (Intel Xeon)."]}